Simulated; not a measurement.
{"formula": "Sc2HfNb3N6", "space_group": "C2/m", "property": "plasma frequency and Fermi velocity", "method": {"name": "r²SCAN", "program": "The DFT code and BoltzTraP2 26.3.1", "known_error": "In our tests on 28 metals, its plasma frequencies missed the measured ones by 13% in the median and were mostly too high, most of all in the magnets Fe and FeSn, at 1.7 and 2.6 times the measured."}, "notes": ["BoltzTraP2 interpolated the bands from 1241 irreducible k-points. The sums over the Fermi surface are at 300 K, without spin–orbit coupling. The plasma frequency is Drude's, unscreened. All electrons are taken to have one mean free path λ, which isn't calculated. Correlations that make electrons heavier are left out."], "structure": {"cell": {"a": 5.422, "b": 9.378, "c": 5.486, "beta": 108.97}, "sites": [["Sc", "4g", 0, 0.3335, 0], ["Hf", "2a", 0, 0, 0], ["Nb", "2d", 0, 0.5, 0.5], ["Nb", "4h", 0, 0.1778, 0.5], ["N", "4i", 0.2478, 0, 0.7458], ["N", "8j", 0.2466, 0.1653, 0.2422]], "relaxed_in": "r²SCAN", "starting_structure": "a calculated one from the Alexandria database"}, "values": {"plasma_frequency_eV": 4.96, "rms_fermi_velocity_1e5_m_per_s": 6.0, "resistivity_times_mean_free_path_1e-16_ohm_m2": 12.9, "lowest_plasma_frequency_eV": 3.29, "highest_plasma_frequency_eV": 6.17, "resistivity_times_mean_free_path_along_best_axis_1e-16_ohm_m2": 9.06, "resistivity_times_mean_free_path_along_worst_axis_1e-16_ohm_m2": 24.6}, "ground_state": {"method": "r²SCAN", "program": "dft", "energy_above_hull_meV_per_atom": 105, "magnetic_order": "none"}, "notes_on_the_results": {"notes": ["The plasma frequency is 6.17 eV at 9° from a, 4.99 along b and 3.29 at 9° from the normal to the ab plane, with a root mean square of 4.96. On their own k-mesh, these sums have 0.29 states per eV and atom at the Fermi level.", "The resistivity times λ is 9.06 × 10⁻¹⁶ Ω m² at 10° from a, 12.3 along b and 24.6 at 10° from the normal to the ab plane, with a harmonic mean of 12.9."]}, "run_times": {"this_property": ["r²SCAN single point with band energies, 5 runs (12 atoms, 360 k-points): from 12 s (bands at 476 k-points) to 22 s (bands at 1,241 k-points) on 16 vCPUs (AMD EPYC), summing to 81 s.", "BoltzTraP2, band interpolation and Boltzmann transport, 3 runs (12 atoms, 6 bands): from 9 s (165 irreducible k-points) to 14 s (1,241 irreducible k-points) on 4 vCPUs (AMD EPYC), summing to 33 s.", "Together these used 24 vCPU-minutes."]}}